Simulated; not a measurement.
{"formula": "K2GeTeO6", "space_group": "R3", "property": "band gap", "method": {"name": "HSE06, without phonons or spin–orbit coupling, but for the values that name the coupling", "program": "dft", "known_error": "In our tests on crystals other than halides to which it gave 4 to 6 eV, HSE06 missed 14 measured band gaps by 0.4 eV on average, nearly always too narrow, and 28 edges of absorption by as much, either way."}, "notes": ["HSE06's band edges were sought on its k-mesh, at points where the ground state's bands lie at or near their edges, and where its own levels pointed to a narrower gap. So a place that symmetry doesn't fix is usually taken from those bands, and is only rough.", "The change that spin–orbit coupling makes to the gap is from HSE06 made self-consistent with it.", "Coordinates of k are in the reciprocal axes of the conventional cell."], "structure": {"cell": {"a": 5.188, "c": 18.339}, "sites": [["K", "3a", 0, 0, 0], ["K", "3a", 0, 0, 0.2852], ["Ge", "3a", 0, 0, 0.4776], ["Te", "3a", 0, 0, 0.8069], ["O", "9b", 0.0065, 0.3999, 0.0821], ["O", "9b", 0.0633, 0.7301, 0.5351]], "relaxed_in": "r²SCAN", "starting_structure": "a calculated one, made by putting other elements into a structure from the Materials Project or the Crystallography Open Database and relaxing it with the learned potential PET-OMat"}, "values": {"band_gap_eV": 4.78, "gap_type": "indirect", "valence_top_at": "near k = (0.3, −0.16, 1.03)", "conduction_bottom_at": "Γ", "least_direct_gap_eV": 4.96, "least_direct_gap_at": "Γ", "band_gap_with_spin_orbit_eV": 4.79, "least_direct_gap_with_spin_orbit_eV": 4.95}, "ground_state": {"method": "r²SCAN", "program": "dft", "energy_above_hull_meV_per_atom": 0, "band_gap_eV": 3.69, "band_gap_with_spin_orbit_eV": 3.69, "magnetic_order": "none"}, "run_times": {"this_property": ["HSE06 single point with band energies, 2 runs (10 atoms): 8 s (25 k-points, bands at 1 k-point) and 13 s (49 k-points, bands at 5 k-points) on 16 vCPUs (AMD EPYC).", "HSE06+SOC single point with band energies (10 atoms, 25 k-points, bands at 1 k-point): 43 s on 16 vCPUs (AMD EPYC).", "Together these used 17 vCPU-minutes."]}}